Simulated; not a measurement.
{"film": "amorphous Ga–Zn oxide (Ga:Zn = 1:5)", "defect": "two H in an oxygen vacancy", "method": "Plane-wave PAW DFT in VASP 6.6.1, with the potentials In_d, Ga_d_GW, Zn, O and H, at 450 eV, in a periodic amorphous cell of about 72 metal atoms, made self-consistent at the one k-point (¼, ¼, ¼). Each run begins with a rough one in PBEsol, which in a charged cell gives a BRMIX warning, as it starts from neutral atoms. Every run is a single point at a structure that r²SCAN relaxed in our DFT code, in a cell that a learned potential had quenched. A defect's structure is a minimum from a search about one site. It needn't be the lowest there, nor its charge the stable one. The cell has one defect for about 100 O, and a uniform background cancels any charge. Its O are matched to the perfect film's by the least movement, which also names any vacant site, and a distance from the defect is from the nearest of that site and its H. r²SCAN and LAK are meta-GGAs, and HSE06 is a screened hybrid. A quadrupole coupling, as NMR sees it, is C_Q = eQV_zz/h, where V_zz is the largest principal value in size of the electric field gradient at the nucleus, with the atoms at rest and no spin. η is that tensor's asymmetry, from 0 to 1, and near 1 the sign of C_Q means little. Q is 2.85783 for ²H, −25.58 for ¹⁷O, 772 for ¹¹⁵In, 107 for ⁷¹Ga and 122 for ⁶⁷Zn, in mb (Pyykkö, Mol. Phys. 116, 1328, 2018), the last good to 8%. The cores are frozen, so their polarisation is left out. The atoms described are any H, any hydroxyl's O, the nearest metal to any H on metal and, where electrons are trapped, the nearby metal or pair of metals whose spheres gain most s electrons in r²SCAN. Beside an H, those must also match the metals that hold the electrons in our DFT code. If that leaves no O or no metal, the most changed one is added, which is that within 4 Å whose 1s level the defect moves most, up or down. In, Ga and Zn count as bonded to O within 2.65, 2.35 and 2.5 Å, and to H within 2.45, 2.2 and 2.25, and H to O within 1.3.", "film's_making": "The film is modelled by 7 cubic, periodic and stoichiometric cells of 150 atoms, with no surface and no hydrogen of their own. A learned potential cooled each from a melt, at 30 K/ps from 1,900 to 700 K, at no pressure. Most compositions were cooled more slowly, but those like this one then tend to crystallise. 1 more of this film's cells was dropped for beginning to crystallise. r²SCAN relaxed the cells to zero pressure, though a cube keeps a shear stress of about 1 GPa, and aged them: it put a vacancy (neutral, and +2) or a proton at each O, or a hydride beside each metal atom, relaxed, undid that and relaxed again, and kept any form that was over 0.04 eV lower with no O–O or metal–metal bond. A wider search can still find lower ones. A sputtered or ALD film isn't made so, and its structure may differ.", "known_errors": "Against PySCF's r²SCAN with all electrons in 11 small molecules, the gradients at In, Ga and Zn were on average 10 to 12% too small with the usual potentials, and 2 to 4% with semicore ones, which free the next s and p shells. With either they were about 4% too small at O, and 3% too large at H. In four cells of amorphous InGaZnO₄, semicore potentials raised In's by 10%, Ga's by 9% and Zn's by 4%. No value here is corrected for that. In five defects' cells with the usual potentials, a cutoff of 600 eV or four k-points moved an element's in r²SCAN by under 1% on average. No larger cell was tried, and no second code has repeated a film.", "lab_check": "Against seven measured couplings of Zn, Ga and O in crystalline oxides and hydroxides, r²SCAN's median miss was 20%, which misses our bar of 15%, LAK's 20% and HSE06's 18%. r²SCAN's were 20 to 26% too small at three Ga, 43% at the one Zn, and up to 17% too large at three O. With semicore potentials, which we tried afterwards, its median miss was 18%. We found none at In or H, or in a film.", "series": "Quadrupole couplings: pairs of H in oxygen vacancies in amorphous Ga–Zn oxide (Ga:Zn = 1:5)", "cell": {"name": "cell 2, site 108", "atoms_with_no_defect": "Ga12 Zn60 O78", "side_Å": 12.43, "film's_density_g/cm³": 5.27}, "charge": "0", "hydrogen_is": "two H on metals", "metals_about_the_vacant_site_in_the_perfect_film": "Zn4", "atoms_within_4_Å_of_the_defect_or_described_below,_by_their_numbers_in_this_cell,_xyz_in_Å": "the vacant site: -1.00 -2.09 -1.10; H 149: 0.00 0.00 0.00; H 150: -0.74 -2.21 -1.35; Zn 69: 0.56 -1.33 -0.94; Zn 68: 0.01 1.64 -0.26; Zn 16: -1.69 -3.61 -1.80; Zn 27: 1.29 -0.51 1.58; O 117: 1.71 -2.03 0.48; O 108: -2.75 -4.06 -0.18; Zn 20: -1.58 -3.51 1.24; O 77: -2.48 -2.88 -3.45; O 127: -1.86 1.90 -0.90; O 123: -0.04 -0.07 2.81; Zn 43: -1.86 -1.02 -3.71; O 93: 2.18 -0.77 -1.90; O 105: 1.24 2.22 -1.57; O 81: -0.66 -5.23 -1.95; O 130: -0.29 2.86 1.24; O 132: 0.08 -1.32 -4.27; O 107: 2.82 0.62 1.50; Zn 17: -1.79 -0.69 2.72; O 100: -4.34 -1.69 -1.51; Zn 53: 1.82 -1.85 -3.58; Zn 39: -0.11 1.88 2.89; Ga 11: -3.19 1.30 0.22; O 146: 0.03 -4.47 1.27; Ga 9: 2.54 1.06 -2.21; O 94: -3.17 0.10 1.57; O 90: 1.82 -3.84 -3.25; Zn 14: 0.40 -5.54 -0.32; Zn 63: -4.51 -3.16 -0.36; O 148: -1.41 0.82 -3.52; Zn 52: 3.51 -1.61 -0.35; Zn 56: 0.57 -5.29 -3.50", "nuclei": [{"nucleus": "²H of atom 149", "is": "an H on metal", "neighbours_(and_how_many_O_each_metal_has)": "Zn at 1.66 Å (3 O), Zn at 1.72 Å (2 O), Zn at 2.11 Å (3 O); nearest O at 2.70 and 2.81 Å", "C_Q_MHz": {"r²SCAN": 0.062, "LAK": 0.064, "HSE06": 0.064}, "η": {"r²SCAN": 0.27, "LAK": 0.27, "HSE06": 0.27}}, {"nucleus": "²H of atom 150", "is": "an H on metal", "neighbours_(and_how_many_O_each_metal_has)": "Zn at 1.62 Å (2 O), Zn at 1.75 Å (3 O); nearest O at 2.81 and 2.97 Å", "C_Q_MHz": {"r²SCAN": 0.087, "LAK": 0.089, "HSE06": 0.089}, "η": {"r²SCAN": 0.04, "LAK": 0.04, "HSE06": 0.04}}, {"nucleus": "¹⁷O of atom 123", "is": "the most changed O within 4 Å", "neighbours_(and_how_many_O_each_metal_has)": "Zn at 1.86 Å (4 O), Zn at 1.87 Å (3 O), Zn at 1.95 Å (4 O)", "from_the_defect_Å": 2.81, "in_the_perfect_film": "Zn at 1.92 Å (3 O), Zn at 1.95 Å (4 O), Zn at 2.01 Å (4 O), Zn at 2.20 Å (4 O)", "moved_from_there_Å": 1.08, "in_the_perfect_film_in_r²SCAN": {"C_Q_MHz": -2.67, "η": 0.21}, "C_Q_MHz": {"r²SCAN": 4.07, "LAK": 3.8, "HSE06": 4.15}, "η": {"r²SCAN": 0.57, "LAK": 0.57, "HSE06": 0.59}}, {"nucleus": "⁶⁷Zn of atom 68", "is": "the nearest metal to an H on metal", "neighbours": "O at 1.89, 1.95 and 1.99 Å; H at 1.66 Å; nearest metal Zn at 3.10 Å", "from_the_defect_Å": 1.66, "in_the_perfect_film": "O at 1.89, 1.95, 1.97 and 2.20 Å; nearest metal Zn at 2.83 Å", "moved_from_there_Å": 0.35, "in_the_perfect_film_in_r²SCAN": {"C_Q_MHz": 21.0, "η": 0.84}, "C_Q_MHz": {"r²SCAN": 15.1, "LAK": 15.4, "HSE06": 15.6}, "η": {"r²SCAN": 0.86, "LAK": 0.82, "HSE06": 0.86}}, {"nucleus": "⁶⁷Zn of atom 69", "is": "the nearest metal to an H on metal", "neighbours": "O at 1.96 and 1.96 Å; H at 1.62 and 1.72 Å; nearest metal Zn at 2.75 Å", "from_the_defect_Å": 1.62, "in_the_perfect_film": "O at 1.82, 1.92 and 1.93 Å; nearest metal Zn at 2.90 Å", "moved_from_there_Å": 0.32, "in_the_perfect_film_in_r²SCAN": {"C_Q_MHz": 53.8, "η": 0.54}, "C_Q_MHz": {"r²SCAN": -16.2, "LAK": -16.4, "HSE06": -16.9}, "η": {"r²SCAN": 0.46, "LAK": 0.43, "HSE06": 0.42}}], "other_atoms_within_4_Å": {"columns": "the atom (and its neighbours), its distance from the defect in Å, C_Q in MHz in the perfect film in r²SCAN, the same here in r²SCAN, LAK and HSE06, and η here in r²SCAN", "rows": ["Zn 16 (3 O and 1 H, was 4 O) 1.75 22.2 16.9 17.0 17.0 0.66", "Zn 27 (3 O and 1 H, was 3 O) 2.11 51.9 44.8 45.6 45.8 0.38", "O 117 (Zn4) 2.70 -1.91 1.39 1.30 1.48 0.84", "O 108 (Zn4) 2.79 -1.63 2.28 2.21 2.33 0.59", "Zn 20 (3 O, was 4 O) 2.79 20.4 56.4 57.4 57.0 0.16", "O 77 (GaZn3) 2.80 -2.34 2.40 2.31 2.48 0.69", "O 127 (Ga2Zn) 2.81 5.32 -4.75 -4.56 -4.91 0.97", "Zn 43 (4 O) 2.88 -19.5 37.9 38.6 38.4 0.75", "O 93 (GaZn3) 2.99 -2.90 -2.98 -2.87 -3.08 0.17", "O 105 (GaZn2) 2.99 6.02 4.91 4.55 5.14 0.20", "O 81 (Zn4) 3.08 1.60 -1.97 -1.85 -2.04 0.71", "O 130 (Zn4) 3.13 2.29 1.83 1.74 1.87 0.29", "O 132 (Zn4) 3.16 2.11 -2.80 -2.64 -2.85 0.55", "O 107 (Zn3) 3.25 4.44 4.61 4.22 4.82 0.69", "Zn 17 (4 O) 3.33 24.8 26.6 27.0 27.3 0.80", "O 100 (Zn3) 3.39 3.07 2.60 2.33 2.70 0.18", "Zn 53 (4 O) 3.42 -21.3 -15.1 -15.3 -15.6 0.81", "Zn 39 (4 O) 3.45 14.0 -6.7 -6.8 -6.9 0.90", "Ga 11 (4 O) 3.45 -22.6 -22.0 -22.0 -23.0 0.35", "O 146 (Zn4) 3.51 1.54 -1.97 -1.90 -2.03 0.95", "Ga 9 (4 O) 3.52 -10.9 -12.7 -12.6 -13.2 0.96", "O 94 (GaZn2) 3.54 -4.58 -5.18 -4.84 -5.38 0.91", "O 90 (Zn4) 3.58 1.58 1.61 1.52 1.62 0.89", "Zn 14 (4 O) 3.66 21.9 -16.1 -16.4 -16.8 0.66", "Zn 63 (4 O) 3.74 22.6 -21.1 -21.2 -22.2 0.96", "O 148 (GaZn2) 3.79 4.92 5.63 5.28 5.77 0.52", "Zn 52 (5 O) 3.87 16.6 -16.8 -17.2 -17.3 0.99", "Zn 56 (4 O) 3.97 7.6 8.4 8.5 8.6 0.55"]}, "run_times": ["r²SCAN ground state, with core levels and field gradients, in VASP, 2 runs (150 to 151 atoms): 541 to 947 s each on 16 vCPUs (AMD EPYC).", "LAK ground state, with core levels and field gradients, in VASP (151 atoms): 443 s on 16 vCPUs (Intel Xeon).", "HSE06 ground state, with core levels and field gradients, in VASP (151 atoms): 2,691 s on 16 vCPUs (AMD EPYC)."]}